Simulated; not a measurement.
{"formula": "Ti3Ni12Sn", "space_group": "P4/mmm", "property": "optical response and colour of a metal", "method": {"name": "r²SCAN", "program": "dft", "known_error": "In our tests on 21 metals, its reflectance near 633 nm missed the measured one by 4 percentage points in the median, but by 19 to 28 in copper, TiN and AuAl₂, and in an earlier test by 38 in VN."}, "notes": ["The spectrum is that of independent particles, without local fields or spin–orbit coupling. The free electrons' damping isn't calculated, but taken as 0.1 eV. The transitions between bands are smeared by 0.1 eV, and their lifetimes, which would smooth peaks and dips, are left out.", "A reflectance is a flat surface's at normal incidence, and the colour is that of its mirror reflection in daylight. They and ε are means over polarisations. The film is free-standing and has that mean ε, and the sunlight is AM1.5G. The sphere is far smaller than the wavelength, and a value for a range is a mean over photon energy.", "The lowest plasmon is taken as the first energy at which ε₁ rises through zero with an ε₂ under 2, or under 5 if that zero is sharp. The strongest peak of energy loss can lie far higher. Over 8 eV ε₁ often grazes zero, so the plasmon can be many eV wide, and another zero could have counted. Its energy hasn't been tested against measurement."], "structure": {"cell": {"a": 3.604, "c": 14.374}, "sites": [["Ti", "1a", 0, 0, 0], ["Ti", "2g", 0, 0, 0.2464], ["Ni", "1c", 0.5, 0.5, 0], ["Ni", "1d", 0.5, 0.5, 0.5], ["Ni", "2h", 0.5, 0.5, 0.2461], ["Ni", "4i", 0, 0.5, 0.1226], ["Ni", "4i", 0, 0.5, 0.3673], ["Sn", "1b", 0, 0, 0.5]], "relaxed_in": "r²SCAN", "starting_structure": "a calculated one from the Alexandria database"}, "values": {"unscreened_plasma_energy_of_free_electrons_eV": 2.08, "least_unscreened_plasma_energy_over_polarisations_eV": 1.57, "polarisation_of_plasmon_and_onset": "across c", "lowest_plasmon_eV": 14.88, "interband_onset_eV": null, "reflectance_percent": {"450 nm": 65, "550 nm": 64, "633 nm": 67, "650 nm": 68}, "permittivity_at_633_nm": {"ε1": -7.2, "ε2": 39}, "interband_ε2": {"0.5 eV": 13, "0.75 eV": 42, "1 eV": 47, "1.25 eV": 55, "1.5 eV": 56, "2 eV": 36, "3 eV": 19, "5 eV": 6.9}, "plasmonic_quality_−ε1/ε2_at_633_nm": 0.19, "colour_CIELAB": {"L*": 84, "a*": 2, "b*": -1, "C*": 2}, "sunlight_absorbed_by_an_opaque_piece_percent": 35, "daylight_through_a_10_nm_film_percent": 12, "width_of_hyperbolic_range_eV": 0.0, "absorption_of_a_small_sphere_in_water_um2_per_um3": {"400 to 700 nm": 9.3, "700 to 1350 nm": 2.1}, "mean_interband_ε2_from_800_to_2500_nm": 45}, "ground_state": {"method": "r²SCAN", "program": "dft", "energy_above_hull_meV_per_atom": 5, "magnetic_order": "none"}, "notes_on_the_results": {"notes": ["The free electrons' plasma energy is 2.08 eV (2.3 across c and 1.6 along c). The plasmon is given for light polarised across c, where the crystal conducts best. That polarisation's ε₁ first rises through zero at 0.27 eV, but with an ε₂ of 29 that is too damped to count as a plasmon. The lowest zero that is sharp, or has little loss, is the plasmon at 14.88 eV.", "Up to 8 eV, the mean ε₂ of the transitions between bands has a local peak of 64 at 1.4 eV. For light polarised across c, the ε₂ of the transitions between bands is already over 1 at 0.3 eV, the lowest energy that is looked at, so no onset is given. A clear window, in which it stays under 1 just above the plasmon, is looked for only where the plasmon lies under 5 eV.", "The absorption of a small sphere of it in water has no strong, clear peak between 0.5 and 5 eV, but rises to 77 μm² per μm³ by 5 eV. The sphere's plasmon needs ε₁ near −3.5 and a small ε₂.", "From 1.69 eV to 1.81 eV, ε₁ is negative for one polarisation and positive for another. But to count as hyperbolic it has to be larger in size than ε₂ in both, and no such range is 0.05 eV wide. Within that stretch it comes nearest at 1.77 eV, where ε is 6.2 + 54i across c and −4.6 + 48i along c."]}, "run_times": {"this_property": ["r²SCAN single point with independent-particle optics (16 atoms, 324 k-points, 162-point k-mesh for the optics, 271 bands, k·p interpolation between the k-points): 5.0 min on 4 vCPUs (Intel Xeon)."]}}